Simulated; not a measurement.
{"formula": "La3MgIn2", "space_group": "P4/mmm", "property": "relaxed structure and formation energy", "method": {"name": "r²SCAN", "program": "dft", "known_error": "On alloys and other crystals with few anions or none in our tests, it missed measured formation enthalpies by 0.05 eV per atom and volumes by 1.5% on average. Its competing phases and elements may have used any of our builds. Put on one zero, their energies agreed within 0.13 meV per atom in nine of ten, but about one magnetic run in fifty ended in another state."}, "notes": ["A learned potential took the relaxation's first steps, and DFT finished it. No distortion of lower symmetry was looked for, except any that an order of spins or orbitals brings, so the crystal may be unstable against one.", "The hull is built from a list of measured and predicted phases of these elements, in the same method. Most of those were relaxed by a learned potential and then loosely by DFT, which in a few left the potential's cell as it was.", "The states at the Fermi level are averaged over about 0.1 eV.", "A label such as La1 counts that element's sites, in the structure's order.", "The formation energy is relative to double hcp La, hcp Mg and tetragonal In."], "caution": "Some of these results are doubtful; see the notes after them.", "values": {"formation_energy_eV_per_atom": -0.468, "energy_above_hull_meV_per_atom": 51, "cohesive_energy_eV_per_atom": 3.52, "band_gap_eV": 0.0, "states_at_fermi_level_per_eV_per_atom": 0.74, "unenhanced_sommerfeld_coefficient_mJ_per_K2_per_mol_of_atoms": 1.73, "density_g_per_cm3": 5.92, "volume_Å3_per_atom": 31.33, "magnetic_order": "ferromagnetic", "kind_of_order_is_decided_in_this_method": false, "net_moment_μB_per_formula_unit": 0.36, "dimensions_of_bonding": 3, "is_polar": false, "nearest_neighbours_Å": {"La–In": 3.39, "La–Mg": 3.46}, "neighbours": {"La1": "8 In at 3.47 Å and 6 La (4 at 3.94 and 2 at 4.02 Å)", "La2": "4 In at 3.39 Å, 4 Mg at 3.46 Å and 6 La (4 at 3.94, 1 at 4.02 and 1 at 4.10 Å)", "Mg": "8 La at 3.46 Å", "In": "8 La (4 at 3.39 and 4 at 3.47 Å)"}, "shortest_distances_of_other_pairs_Å": {"Mg–Mg": 3.94, "In–In": 3.94, "Mg–In": 3.99}, "lowest_mixture_of_other_formulas": [{"formula": "LaMgIn", "space_group": "P-62m", "share_of_atoms": 0.5, "formation_energy_eV_per_atom": -0.542, "structure_is_by_analogy": true}, {"formula": "La5In3", "space_group": "I4/mcm", "share_of_atoms": 0.333, "formation_energy_eV_per_atom": -0.547, "structure_is_by_analogy": true}, {"formula": "La3In", "space_group": "P6_3/mmc", "share_of_atoms": 0.167, "formation_energy_eV_per_atom": -0.392, "structure_is_by_analogy": true}], "energy_above_that_mixture_meV_per_atom": 51}, "structure": {"cell": {"a": 3.936, "c": 12.13}, "sites": [["La", "1a", 0, 0, 0], ["La", "2g", 0, 0, 0.3312], ["Mg", "1d", 0.5, 0.5, 0.5], ["In", "2h", 0.5, 0.5, 0.1712]], "relaxed_in": "r²SCAN", "before_relaxation": {"source": "a calculated one from the Alexandria database", "space_group": "P4/mmm", "cell": {"a": 3.931, "c": 12.043}, "sites": [["La", "1a", 0, 0, 0], ["La", "2g", 0, 0, 0.335], ["Mg", "1d", 0.5, 0.5, 0.5], ["In", "2h", 0.5, 0.5, 0.1726]]}}, "notes_on_the_results": {"notes": ["Another structure of this formula, one from Alexandria in space group P-3m1, lies 23 meV per atom below the crystal. That structure has a formation energy of −0.490 eV per atom and 31.2 Å³ per atom, and is listed with 12 atoms in its primitive cell. On its own mesh of k-points, that structure's gap is zero in r²SCAN.", "The La₃In in the mixture lies 6 meV per atom below a measured form, which is in space group Pm-3m (COD 1538828).", "The magnetic order is undecided, since the lowest states are too close to rank with confidence. DFT often gives a metal weak moments that the real one lacks, so this one's may not be real."]}, "run_times": {"relaxation_and_ground_state": ["The learned potential PET-MAD, first guess at the structure, which DFT may not use (6 atoms): 14 s on 4 vCPUs (AMD EPYC).", "r²SCAN single point, 14 runs: from 6 s (6 atoms, 243 k-points, light settings) to 80 s (6 atoms, 243 k-points, spin-polarised, light settings) on 4 vCPUs, summing to 6.0 min.", "r²SCAN single point (12 atoms, 128 k-points, spin-polarised, light settings): 15 s on 16 vCPUs (Intel Xeon).", "r²SCAN relaxation (6 atoms, 196 k-points, spin-polarised, 5 steps): 16 s on 16 vCPUs (Intel Xeon).", "r²SCAN single point with band energies (6 atoms, 486 k-points, bands at 126 k-points, spin-polarised): 13 s on 16 vCPUs (AMD EPYC).", "Together these used 37 vCPU-minutes."]}}